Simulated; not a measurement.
{"formula": "Rh4CuAl3", "space_group": "Pmmm", "property": "Bader charges", "method": {"name": "r²SCAN, with Bader's analysis of the density", "program": "our DFT code", "known_error": "In our tests on over 100 crystals, our DFT code's and VASP's mean charges of an element differed by 0.01 e in the median, and by about 0.3 e at most, in perchlorates, where our DFT code's match a calculation with all the electrons."}, "notes": ["Sites are numbered by element in the order of the structure's list, and are given only where an element's atoms differ by 0.05 e or more.", "A Bader charge is not an oxidation state: in a salt it's usually smaller, and in an alloy it also counts how the atoms share the space.", "Our own script averages the atoms' charges, and gives any maximum of the density on a bond between two like atoms of a non-metal or metalloid to those atoms.", "Electrons between the atoms, as in an electride, count as an atom's unless the density has a maximum there."], "values": {"mean_charges_e": {"Rh": -1.61, "Cu": 0.18, "Al": 2.08}, "charges_of_unlike_sites_e": {"Rh1": -1.25, "Rh2": -1.89, "Rh3": -1.64, "Al1": 2.13, "Al2": 2.06}, "mean_basin_volumes_Å3": {"Rh": 19.7, "Cu": 10.6, "Al": 5.0}}, "structure": {"cell": {"a": 2.971, "b": 4.191, "c": 8.386}, "sites": [["Rh", "1a", 0, 0, 0], ["Rh", "1c", 0, 0, 0.5], ["Rh", "2r", 0, 0.5, 0.2548], ["Cu", "1f", 0.5, 0.5, 0], ["Al", "1h", 0.5, 0.5, 0.5], ["Al", "2s", 0.5, 0, 0.2445]], "relaxed_in": "r²SCAN", "starting_structure": "a calculated one from the Alexandria database"}, "ground_state": {"method": "r²SCAN", "program": "our DFT code", "energy_above_hull_meV_per_atom": 15, "magnetic_order": "none"}, "notes_on_the_results": {"notes": ["The remaining notes are on the crystal's structure and ground state.", "The crystal lies 15 meV per atom above another structure of this formula, one built by analogy with a form of Sc₃Rh₄Cu, in space group R-3m."]}, "run_times": {"this_property": ["Our DFT code, r²SCAN single point with Bader charges (8 atoms, 840 k-points): 31 s on 4 vCPUs (AMD EPYC)."]}}